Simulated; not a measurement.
{"material": "amorphous Sn₄₅Zn₂₈Ga₁₉In₈ oxide", "nominal_atomic_percent": {"Ga": 7.35, "In": 3.09, "O": 61.32, "Sn": 17.41, "Zn": 10.83}, "how_its_cells_were_made": "The learned potential PET-MAD-S 1.6 cooled 6 melts of about 97 atoms (starting temperature 3200 to 3800 K) at 71 to 83 K/ps, with its pressure corrected to DFT's, to 45% of their starting temperature, and then to 300 K in a few ps. VASP, in r²SCAN+rVV10 without spin, then relaxed each glass's atoms and volume at 0 K. Springs kept the hot anions from pairing. So fast a quench leaves more disorder than a real glass has, and the composition may really crystallise or unmix.", "cell": "Number 5 of 6. One cell's values scatter about the glass's.", "atoms_in_the_cell": {"Ga": 7, "In": 3, "O": 60, "Sn": 17, "Zn": 11}, "structure": {"method": "A learned potential's quench, last relaxed in r²SCAN+rVV10 by our DFT code.", "cubic_cell_side_angstrom": 10.64, "positions_angstrom": {"Ga": [[10.17, 0.76, 3.46], [2.43, 9.52, 2.17], [8.71, 7.22, 0.13], [3.91, 4.38, 1.04], [3.79, 1.07, 2.86], [4.63, 1.89, 6.27], [2.94, 7.11, 0.64]], "In": [[1.22, 2.58, 1.29], [0.68, 8.22, 8.78], [4.19, 7.06, 3.83]], "O": [[5.97, 2.89, 5.4], [6.6, 5.64, 7.13], [4.54, 5.18, 4.72], [4.93, 2.25, 8.08], [3.4, 5.16, 7.91], [10.23, 7.87, 4.94], [8.07, 5.76, 1.31], [2.25, 7.87, 4.28], [4.5, 0.49, 10.36], [7.81, 6.08, 9.36], [9.51, 0.7, 5.15], [7.45, 3.16, 9.07], [2.27, 8.42, 7.31], [1.05, 9.79, 10.12], [1.54, 4.42, 5.05], [9.93, 3.72, 1.19], [6.74, 0.01, 9.5], [0.55, 9.91, 2.82], [5.26, 1.93, 2.35], [2.0, 3.95, 10.35], [9.96, 3.99, 9.03], [7.9, 5.45, 4.2], [10.16, 9.67, 7.47], [7.72, 8.61, 4.82], [6.74, 7.78, 0.08], [5.54, 4.48, 2.05], [2.81, 3.48, 2.27], [10.63, 5.66, 3.03], [9.0, 9.14, 10.03], [3.1, 6.05, 2.22], [10.42, 1.28, 0.52], [3.48, 10.03, 3.62], [10.27, 6.83, 9.94], [9.29, 8.16, 1.84], [3.58, 2.06, 4.41], [9.55, 5.9, 6.9], [4.51, 6.0, 0.08], [4.86, 8.24, 8.89], [2.47, 0.72, 1.56], [3.8, 8.75, 0.97], [8.86, 0.15, 2.33], [7.41, 2.01, 0.61], [2.0, 1.55, 8.85], [8.18, 2.67, 3.4], [9.44, 1.21, 8.7], [3.06, 2.89, 6.66], [1.44, 8.02, 1.54], [0.65, 2.19, 3.44], [6.73, 0.49, 4.32], [7.37, 0.46, 6.81], [1.65, 0.33, 5.93], [0.37, 2.57, 6.59], [7.32, 8.6, 7.46], [8.53, 3.54, 6.26], [6.41, 9.96, 1.75], [5.94, 7.41, 2.82], [2.11, 6.87, 9.68], [4.48, 3.23, 10.33], [4.75, 8.23, 5.56], [4.55, 0.03, 6.25]], "Sn": [[0.52, 0.9, 7.65], [6.12, 6.19, 1.29], [5.49, 9.43, 0.03], [2.96, 9.36, 5.63], [1.74, 2.33, 5.16], [8.31, 4.66, 7.97], [7.82, 1.91, 5.4], [6.26, 9.63, 5.78], [5.92, 1.91, 9.77], [8.31, 10.17, 8.41], [3.2, 3.29, 8.73], [8.9, 4.56, 2.72], [10.15, 9.91, 0.87], [7.07, 1.11, 2.38], [0.33, 7.68, 3.16], [6.42, 7.12, 8.47], [9.11, 2.61, 10.24]], "Zn": [[1.82, 4.94, 3.19], [2.63, 0.28, 10.19], [7.49, 8.69, 2.83], [0.63, 5.24, 9.9], [8.67, 6.79, 5.38], [3.38, 7.07, 8.25], [4.93, 3.49, 3.62], [3.24, 4.84, 6.06], [6.43, 4.88, 5.36], [10.49, 4.43, 6.12], [9.46, 9.47, 5.55]]}}, "density": {"method": "The volume that VASP's r²SCAN+rVV10 gave after the learned potential's quench.", "known_error": "It was 4% from the measured density (root mean square) in 45 oxide glasses and dense films.", "g_per_cm3": 6.25}, "thermal_conductivity": {"method": "Calculated by the harmonic theory of Allen and Feldman, in r²SCAN+rVV10 without spin, by our plane-wave PAW DFT code. That relaxed the cell's atoms again at its volume, to 0.003 eV/Å, and found its force constants by perturbation theory, at 500 eV and Γ. They were interpolated to 4×4×4 wavevectors, with the long-ranged forces of the Born charges. A mode's diffusivity sums its couplings to the others by the heat flux, and we gave that sum's delta function a Gaussian's standard deviation of 1.1 meV, which is four spacings of the lower half of the modes. The modes have Bose–Einstein statistics, and the structure is frozen at every temperature. Anharmonicity, the long free paths of sound waves, any electrons' heat and a film's interfaces are left out.", "known_error": "It usually reads low, and it failed its check on films. For about 55 bulk oxide glasses at room temperature, it gave a median 0.8 of the measured value, and 0.65 to 1.1 for eight in ten. About a quarter of those were measured as diffusivities, which we multiplied by our own heat capacities. For 19 oxide and nitride films the median was 0.8 too, but that range was 0.5 to 1.6, and it predicted the changes between one laboratory's films no better than assuming none. In–Zn and In–Ga–Zn oxides read 0.45 to 0.75, and no oxide of Hf or Zr could be checked. Other temperatures are nearly unchecked, and the cold values can be much lower still, as Si₃N₄'s was at 100 K.", "at_300_k_w_per_m_k": 0.845, "along_x_y_and_z_at_300_k_w_per_m_k": [0.876, 0.826, 0.834], "by_temperature_w_per_m_k": {"100 K": 0.463, "150 K": 0.615, "200 K": 0.72, "250 K": 0.794, "300 K": 0.845, "400 K": 0.909, "500 K": 0.943, "600 K": 0.964}}, "dielectric_response": {"method": "Perturbation theory in r²SCAN+rVV10 by our DFT code, on a shifted 2×2×2 mesh, with the ions' part from the harmonic modes at Γ. One soft mode can dominate that part in a cell.", "known_error": "These weren't themselves checked against measurements. In 356 oxide cells both constants were a median 2% above those of a method in VASP, whose static constant erred by about 25% against measured oxides. That one was 1.6 to 1.8 times too high for five of nine films with much La or Zr, and only 0.4 to 0.6 of the four highest measured constants, those of Nb₂O₅, SrTa₂O₆, LaLuO₃ and a bismuth borate.", "electronic_dielectric_constant": 4.24, "static_dielectric_constant": 13.5, "mean_born_charges_e": {"Ga": 3.05, "In": 3.3, "O": -2.07, "Sn": 4.06, "Zn": 2.18}}, "run_times": ["r²SCAN+rVV10 relaxation, perturbation theory with a field and Allen–Feldman sums in our DFT code (98 atoms): 604 s on 16 vCPUs (AMD EPYC)."]}